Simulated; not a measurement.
{"formula": "MgIr2Si2", "space_group": "I4/mmm", "property": "electric field gradients and quadrupole couplings", "method": {"name": "r²SCAN", "program": "dft", "known_error": "These runs use's own PAW data, which differ from the ground state's."}, "notes": ["The gradients are for atoms at rest. Vzz is the tensor's principal value of largest size. A coupling is the size of eQVzz/h, for the isotope's tabulated quadrupole moment Q (Stone, IAEA, INDC(NDS)-0833, 2021).", "Spin–orbit coupling is left out, which can move the gradients at and beside Ir. In our tests it moved some heavy elements' by next to nothing, and Bi's in Bi₂Se₃ by over half."], "caution": "Some of these results are doubtful; see the notes after them.", "structure": {"cell": {"a": 3.679, "c": 11.501}, "sites": [["Mg", "2a", 0, 0, 0], ["Ir", "4e", 0, 0, 0.3804], ["Si", "4d", 0, 0.5, 0.25]], "relaxed_in": "r²SCAN", "starting_structure": "a calculated one from the Alexandria database"}, "values": {"sites": {"Mg": {"Vzz_1e21_V_per_m2": 1.66, "asymmetry": 0.0, "isotope": "25Mg", "quadrupole_coupling_size_MHz": 7.99, "highest_NQR_line_MHz": 2.4}, "Ir": {"Vzz_1e21_V_per_m2": -33.6, "asymmetry": 0.0, "Vzz_axis": "along c", "isotope": "191Ir", "quadrupole_coupling_size_MHz": 663, "highest_NQR_line_MHz": 331}, "Si": {"Vzz_1e21_V_per_m2": -2.22, "asymmetry": 0.0}}}, "ground_state": {"method": "r²SCAN", "program": "dft", "energy_above_hull_meV_per_atom": 87, "magnetic_order": "none"}, "notes_on_the_results": {"notes": ["By Löwdin's projections in the DFT code, Ir's d orbitals hold 8.27 electrons, and dxy + dx²−y² − (dxz + dyz)/2 − dz² is +0.16, with z along the axis of Vzz. These counts move charge from anions to cations, so they compare only between sites with like neighbours, and to about 0.03 electron. A positive imbalance makes Vzz more positive, but uneven p orbitals, which aren't counted, often outweigh it.", "The gradient at Ir is less sure than the known error says.", "At Mg and Si, a coarser mesh of k-points may change the gradient by up to a quarter, or by 0.04 × 10²¹ V/m² where it is small.", "The remaining notes are on the crystal's structure and ground state.", "Another structure of this formula, one from Alexandria in space group P4/nmm, lies 59 meV per atom below the crystal."]}, "run_times": {"this_property": ["r²SCAN single point with electric field gradients (5 atoms, 6,561 k-points): 60 s on 4 vCPUs (Intel Xeon).", "r²SCAN single point with electric field gradients on a coarser k-mesh as a check (5 atoms, 2,304 k-points): 28 s on 4 vCPUs (Intel Xeon).", "r²SCAN single point (5 atoms, 1,125 k-points): 10 s on 4 vCPUs (Intel Xeon).", "Together these used 6.5 vCPU-minutes."]}}